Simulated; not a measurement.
{"formula": "LiFePO4", "space_group": "Pnma", "property": "electric field gradients and quadrupole couplings", "method": {"name": "r²SCAN+U (U = 2.5 eV on Fe)", "program": "dft", "known_error": "In our tests on 74 crystals, none a known magnet or with a U, 83 quadrupole couplings lay typically 10% from the measured ones, but small ones can be far off, and in four salts with nearly degenerate d orbitals Fe's Mössbauer splittings were mostly 1.6 to 3 times too large."}, "notes": ["The gradients are for atoms at rest. Vzz is the tensor's principal value of largest size. A coupling is the size of eQVzz/h, for the isotope's tabulated quadrupole moment Q (Stone, IAEA, INDC(NDS)-0833, 2021). A site's number counts its element's sites in the structure's order.", "The gradients are those of the magnetic state, whose order, uneven filling of the orbitals or slight distortion can give a site a gradient or an asymmetry that the structure's symmetry forbids. Where it makes a site's atoms differ, the largest is given. An NQR line leaves out the hyperfine field of that order, which would split it.", "The remaining notes are on the crystal's structure and ground state.", "In our tests on oxides, the gap in r²SCAN with a U missed measured ones by 0.5 eV on average, and was about as often too wide as too narrow.", "r²SCAN+U can choose the wrong magnetic order, or give one to a crystal that really has none."], "caution": "Some of these results are doubtful; see the notes after them.", "structure": {"cell": {"a": 10.318, "b": 6.01, "c": 4.688}, "sites": [["Li", "4a", 0, 0, 0], ["Fe", "4c", 0.2186, 0.25, 0.4717], ["P", "4c", 0.4063, 0.25, 0.9169], ["O", "4c", 0.044, 0.25, 0.7102], ["O", "4c", 0.4051, 0.25, 0.2419], ["O", "8d", 0.1651, 0.5462, 0.2844]], "relaxed_in": "r²SCAN+U (U = 2.5 eV on Fe)", "starting_structure": "a measured one from the Crystallography Open Database"}, "values": {"sites": {"Li": {"Vzz_1e21_V_per_m2": -0.082, "asymmetry": 0.98, "isotope": "7Li", "quadrupole_coupling_size_MHz": 0.079, "highest_NQR_line_MHz": 0.046}, "Fe": {"Vzz_1e21_V_per_m2": 16.9, "asymmetry": 0.42}, "P": {"Vzz_1e21_V_per_m2": -1.68, "asymmetry": 0.59}, "O1": {"Vzz_1e21_V_per_m2": 8.4, "asymmetry": 0.27, "isotope": "17O", "quadrupole_coupling_size_MHz": 5.2, "highest_NQR_line_MHz": 1.54}, "O2": {"Vzz_1e21_V_per_m2": 8.26, "asymmetry": 0.29, "isotope": "17O", "quadrupole_coupling_size_MHz": 5.11, "highest_NQR_line_MHz": 1.51}, "O3": {"Vzz_1e21_V_per_m2": 8.27, "asymmetry": 0.43, "isotope": "17O", "quadrupole_coupling_size_MHz": 5.12, "highest_NQR_line_MHz": 1.48}}}, "measured": ["The measured asymmetry of the field gradient of its Fe atoms is 0.77, at 4.2 K, by Mössbauer spectroscopy, on a powder (Kmječ et al., Condensed Matter, 2019)."], "ground_state": {"method": "r²SCAN+U", "program": "dft", "energy_above_hull_meV_per_atom": 0, "magnetic_order": "antiferromagnetic"}, "notes_on_the_results": {"notes": ["Where the asymmetry is near 1, Vzz's sign and axis say little.", "The remaining notes are on the crystal's structure and ground state.", "The electrons with a U may settle in several states, and this is the lowest that a search found in this cell."]}, "run_times": {"this_property": ["r²SCAN+U single point with electric field gradients (28 atoms, 120 k-points, spin-polarised): 40 s on 16 vCPUs (AMD EPYC)."]}}